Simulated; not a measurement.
{"formula": "CsRb2PdF5", "space_group": "P4/mbm", "property": "spin–orbit splittings at the band edges", "method": {"name": "r²SCAN with spin–orbit coupling", "program": "dft", "known_error": "In our tests on 11 semiconductors with no atom heavier than tellurium, r²SCAN's split-off energies were typically 5% under the measured ones (in Carrier and Wei, arXiv:cond-mat/0403409), while its gaps are usually too narrow, and its spin splittings have had only one test against measurement (Sakano et al., arXiv:1205.3005)."}, "notes": ["The bands, and so the gap, were made self-consistent with spin–orbit coupling, with no atom moved.", "The crystal has an inversion, which with time reversal keeps every level twofold, so no band's spins are split.", "Coordinates of k are in the reciprocal axes of the conventional cell.", "The remaining notes are on the crystal's structure and ground state.", "In our tests on compounds of Rh, Ir, Pd, Pt or Au with oxygen or a halogen, the gap in r²SCAN was typically 30 to 50% narrower than HSE06's, which may itself be too wide."], "values": {"r²SCAN_gap_without_the_coupling_eV": 2.79, "r²SCAN_gap_with_the_coupling_eV": 2.67, "valence_top_at": "A", "conduction_bottom_at": "near k = (0.25, 0.25, 0.5)", "valence_spin_splitting_meV": 0, "valence_spin_splitting_coefficient_α_eV_Å": 0, "conduction_spin_splitting_meV": 0, "conduction_spin_splitting_coefficient_α_eV_Å": 0}, "structure": {"cell": {"a": 7.552, "c": 6.399}, "sites": [["Cs", "2a", 0, 0, 0], ["Rb", "4h", 0.1749, 0.6749, 0.5], ["Pd", "2d", 0, 0.5, 0], ["F", "2b", 0, 0, 0.5], ["F", "8k", 0.3697, 0.8697, 0.2163]], "relaxed_in": "r²SCAN", "starting_structure": "a calculated one from the Materials Project"}, "ground_state": {"method": "r²SCAN", "program": "dft", "energy_above_hull_meV_per_atom": 0, "magnetic_order": "none"}, "notes_on_the_results": {"notes": ["Without the coupling, neither edge is a threefold level that lies clear of the other bands, so no split-off energy is given."]}, "run_times": {"this_property": ["r²SCAN+SOC single point with band energies (18 atoms, 36 k-points, with a search for the band edges over many further k-points): 17 s on 16 vCPUs (AMD EPYC)."]}}